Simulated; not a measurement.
{"step": "MoO2(NH)Br* + H* → MoO2(NH)* + HBr*", "face": "β-Mo₂N(001)", "about": "Part of a network of reactions for the thermal atomic layer deposition of Mo2N on itself. In rev-vdW-DF2 it had the lowest surface energy of 12 endings with the film's own formula, of 8 low-index faces that aren't polar, each in its smallest cell. In rev-vdW-DF2's tests of this slab with Cl, CO and an adatom, a finer k-mesh than the energies' moved an energy of adsorption by up to 0.03 eV (1.3%), a wider cell (where the site was the same) by 0.01 eV (0.4%), and more held layers by 0.01 eV (0.6%), where the percentages are of those energies' mean size. In rev-vdW-DF2 3.5% of the bulk crystal's phonon modes are imaginary, down to 125i cm⁻¹, so it may distort, though this slab didn't. By that functional's static energies this ending would take up more N wherever the film is stable, so a lone fragment here binds to a face that would probably be partly covered. Vibrations are taken on a rigid slab, so by the reduced mass the stretch of a bond to one of its N, other than H's, can be a quarter or more too low. The film is taken to be this form of the crystal, though it may grow in another, or be amorphous.", "method": "Plane-wave PAW DFT in our DFT code. rev-vdW-DF2 made the structures and vibrations, from starts that learned potentials proposed, and r²SCAN+rVV10, optB88-vdW and RPBE are single points on those structures. optB88-vdW is close kin to rev-vdW-DF2, so their agreement shows little, and RPBE has no dispersion, so it binds large fragments too weakly. A star marks what is adsorbed. Each fragment is alone in its cell on a clean face, where a film that grows is crowded and rough. Energies are electronic, with no zero-point energy unless they say so. The slab is Mo72N36, with its lowest 72 atoms held, in a cell of 1.08 nm² by 27.5 Å, with a dipole correction. Its k-mesh is 2×2 shifted for structures and 3×3 shifted for energies, which are extrapolated from a Gaussian smearing of 0.2 eV. Each energy had a search for lower electronic states. rev-vdW-DF2's also tested for a magnet, and the other methods have spin only where it found one. Wavenumbers are with the slab held still, so by the reduced mass the stretch of a bond to one of its atoms is too low, by up to about half where that atom is much the lighter. Reactants and products are each at their lowest found, and apart, from runs that aren't among those timed here. Atoms count as bonded within 1.22 times the sum of their covalent radii plus 0.1 Å, and hollows of different stacking aren't told apart.", "search": "The learned potential PET-MAD began 36 scans and 80 guesses with the bonds half made, and refined the lowest. Another learned potential climbed from 32 copies of the lowest tops. DFT tried 1 of the lowest paths, and a lower one may exist. Moves between sites and conformers are taken to be faster than the step. One calculator jumped between all these structures, which is the likely cause of any warning on its trajectory's energy.", "known_errors": ["Against 15 barriers of small molecules on Ru, Rh, Ir and NiAl, derived from measurements (three are those of functionals that match molecular beams, one of them RPBE), the mean absolute error was 0.41 eV (46% of the mean size) in rev-vdW-DF2, 0.50 (55%) in r²SCAN+rVV10, 0.35 (39%) in optB88-vdW and 0.16 (18%) in RPBE. On average rev-vdW-DF2 put the 7 from the gas 0.56 eV (77%) too low, the 5 splittings on the surface 0.29 eV (31%) too low and the 3 recombinations 0.28 eV (22%) too high. In rev-vdW-DF2, 29 differences between them of over 0.2 eV (0.87 on average) were 58% off, and 86% had the right sign. So rev-vdW-DF2 missed our pass mark (0.2 eV and 25%, with differences under 50% off and 85% right in sign). RPBE met it. Trends between faces are barely tested. No measured case had a halogen, a precursor or a large ligand, or was on Mo or a silicide.", "In all 26 whole reactions that were checked against tabulated enthalpies (of metal halides, carbonyls and RuO₄), all four methods put the way from the gaseous precursor to the film too far uphill, by a mean 1.6 to 1.9 eV a molecule (47% to 57% of the mean size). Their spread doesn't show this error, and how it's shared among the steps is unknown.", "A random 162 steps were searched again on PET-MAD alone, about three times as hard and from another seed. In rev-vdW-DF2 its top was over 0.1 eV lower (about 14% of a typical barrier) in 24, and that much higher in 11. Only 10 of the lower ones were converged saddles that lead to the products, and those were at most 0.5 eV lower.", "As a test of the program alone, VASP made r²SCAN+rVV10 single points on the same structures for 1099 steps of smaller fragments without spin. Its barriers differed from our DFT code's by a mean 0.004 eV (0.6% of their mean size), and by at most 0.03."], "outcome": "On the lowest proposed path DFT couldn't converge this step's saddle, so the barrier is only an estimate, which may be too high or too low. The top is no stationary point: DFT relaxed it with its reacting coordinates held where PET-MAD's path was highest, and with springs on any other bond within the adsorbate that was about to part. Its distances from the slab were held too, as a first relaxation slid away from that point or was otherwise unsound. ", "reaction_energy_eV": {"rev-vdW-DF2": 2.14, "r²SCAN+rVV10": 2.34, "optB88-vdW": 2.09, "RPBE": 1.89, "range": "0.45 eV, 21% of their mean size (0.25 eV without RPBE)", "signs": "agree"}, "in_rev-vdW-DF2": {"apart": {"MoO2(NH)Br*": "Mo to 4 Mo; Br to 1 Mo; N to 1 Mo; O to 1 Mo (×2)", "H*": "H to 4 Mo", "MoO2(NH)*": "Mo to 4 Mo; N to 1 Mo; O to 1 Mo (×2)", "HBr*": "Br to 1 Mo"}, "at_the_top": {"bonds_to_the_slab_Å": {"Mo1–Mo(s)": [2.58, 2.61, 3.13, 3.27], "Br2–Mo(s)": [3.03], "N3–Mo(s)": [2.04], "O5–Mo(s)": [2.19, 2.27], "O6–Mo(s)": [2.05]}, "own_bonds_Å": {"Mo1–N3": 1.91, "N3–H4": 1.02, "Mo1–O5": 1.87, "Mo1–O6": 1.82, "Br2–H7": 1.43}, "bader_charge_e": -1.34, "bader_charges_e": {"Mo1": 1.57, "Br2": -0.15, "N3": -1.23, "H4": 0.36, "O5": -1.08, "O6": -0.98, "H7": 0.17}, "work_function_eV": {"clean": 4.15, "with_it": 3.9}, "d_band_centre_of_the_bonded_atoms_when_clean_eV": -0.31, "largest_move_of_a_slab_atom_Å": 0.22, "wavenumbers_cm-1": "253i 41i 43 57 93 110 175 191 212 254 259 309 372 380 465 660 683 732 742 2472 3373"}}, "doubts": ["Some of these results are doubtful; see the notes after them."], "notes_on_the_results": {"doubts": ["MoO2(NH)Br* had the program's warning on its electronic state: density in vacuum."]}, "run_times": ["a search for a fragment's poses with the learned potential PET-MAD (114 atoms): 2,132 s on 16 vCPUs (Intel Xeon).", "a search for a step's saddles with the learned potential PET-MAD (115 atoms): 2,619 s on 16 vCPUs (AMD EPYC).", "rev-vdW-DF2 search for a saddle and its ends in our DFT code, with the learned potential PET-MAD choosing the steps (115 atoms): 4,362 s on 16 vCPUs (Intel Xeon).", "rev-vdW-DF2 relaxation of a slab in our DFT code (108 atoms): 56 s on 16 vCPUs (AMD EPYC).", "rev-vdW-DF2 single point on a slab in our DFT code, with a search for lower electronic states, 3 runs (108 to 115 atoms): 31 to 1,487 s each on 16 vCPUs (AMD EPYC, Intel Xeon).", "r²SCAN+rVV10 single point on a slab in our DFT code, with a search for lower electronic states, 2 runs (108 to 115 atoms): 227 to 431 s each on 16 vCPUs (AMD EPYC, Intel Xeon).", "optB88-vdW single point on a slab in our DFT code, with a search for lower electronic states, 2 runs (108 to 115 atoms): 95 to 174 s each on 16 vCPUs (Intel Xeon).", "RPBE single point on a slab in our DFT code, with a search for lower electronic states, 2 runs (108 to 115 atoms): 97 to 122 s each on 16 vCPUs (AMD EPYC, Intel Xeon).", "searches for saddles and their ends with a learned potential, and not DFT (115 atoms): 31 s on one shared H100.", "rev-vdW-DF2 relaxation of a held top in our DFT code, with the learned potential PET-MAD choosing the steps (115 atoms): 729 s on 16 vCPUs (Intel Xeon).", "rev-vdW-DF2 force constants of an adsorbate by finite differences in our DFT code, 2 runs (115 atoms): 417 to 603 s each on 16 vCPUs (AMD EPYC, Intel Xeon)."]}